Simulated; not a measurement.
{"formula": "C8H16Ba2O14", "space_group": "P-1", "property": "electronic permittivity and Born charges", "method": {"name": "HSE06 perturbation theory, with the ions held, on the structure from r²SCAN+rVV10", "program": "dft", "known_error": "In our tests of HSE06 on 19 crystals without moments, the electronic permittivity was typically 2% from the measured one, and at worst 35% too low, but no tested crystal was molecular or hydrogen-bonded."}, "notes": ["The indices and the reflectance, at normal incidence, hold well below the gap and above the vibrations, and the polarisability is by Clausius and Mossotti's relation. A single permittivity is a mean over directions, and the single index and the reflectance follow from the mean electronic permittivity. The principal indices are listed lowest first, and the birefringence is their spread.", "Tensors have x along a and y in the plane of a and b, and a Born tensor is that of the atom at its site's listed position, with a row for each direction of the field. An element's sites are numbered in the structure's order.", "The structure's stability wasn't tested in HSE06.", "The remaining notes are on the crystal's structure and ground state.", "The gap in r²SCAN+rVV10 is typically 20 to 30% too narrow, by our tests."], "values": {"electronic_permittivity": 2.46, "refractive_index": 1.57, "principal_refractive_indices": [1.515, 1.578, 1.612], "birefringence": 0.097, "reflectance_below_the_gap": 0.049, "electronic_polarisability_Å3_per_formula_unit": 30.1, "electronic_permittivity_tensor": [[2.3, -0.03, 0.01], [-0.03, 2.56, -0.05], [0.01, -0.05, 2.52]], "born_charges_e": [{"site": "Ba", "mean": 2.64, "tensor": [[2.47, -0.02, -0.03], [-0.05, 2.73, -0.1], [0.07, -0.12, 2.72]]}, {"site": "H1", "mean": 0.05, "tensor": [[0.05, -0.03, 0.04], [-0.03, -0.01, -0.02], [-0.02, 0.04, 0.1]]}, {"site": "H2", "mean": 0.6, "tensor": [[0.4, -0.18, 0.01], [-0.11, 1.06, -0.24], [-0.01, -0.19, 0.35]]}, {"site": "H3", "mean": 0.03, "tensor": [[-0.01, 0.04, -0.02], [0.04, 0.04, -0.03], [0, 0.06, 0.07]]}, {"site": "H4", "mean": 0.55, "tensor": [[0.38, -0.03, 0.11], [-0.03, 0.35, -0.1], [0.09, -0.12, 0.91]]}, {"site": "H5", "mean": 0.56, "tensor": [[0.55, -0.1, -0.35], [-0.23, 0.39, 0.32], [-0.35, 0.14, 0.74]]}, {"site": "H6", "mean": 0.67, "tensor": [[0.59, 0.22, 0.37], [0.32, 0.64, 0.45], [0.36, 0.29, 0.78]]}, {"site": "H7", "mean": 0.59, "tensor": [[0.31, -0.07, 0], [-0.08, 1.09, -0.07], [0, -0.09, 0.39]]}, {"site": "H8", "mean": 0.58, "tensor": [[0.61, 0.35, 0.12], [0.43, 0.8, 0.17], [0.05, 0.06, 0.33]]}, {"site": "C1", "mean": -0.09, "tensor": [[-0.13, 0.03, 0.2], [0.03, 0.05, 0.05], [0.46, -0.07, -0.2]]}, {"site": "C2", "mean": -0.08, "tensor": [[0.09, -0.04, -0.14], [-0.06, -0.04, -0.08], [-0.27, -0.34, -0.28]]}, {"site": "C3", "mean": 1.63, "tensor": [[0.99, -0.66, -0.8], [-0.52, 2.33, -0.71], [-0.7, -0.47, 1.58]]}, {"site": "C4", "mean": 1.71, "tensor": [[0.55, -0.18, 0.73], [-0.32, 2.66, -0.38], [0.46, 0, 1.93]]}, {"site": "O1", "mean": -1.12, "tensor": [[-0.87, 0.09, -0.09], [0.01, -1.24, 0.04], [-0.09, 0.06, -1.25]]}, {"site": "O2", "mean": -1.56, "tensor": [[-1.08, 0.11, 0.13], [0.02, -2.0, 0.84], [0.14, 0.51, -1.6]]}, {"site": "O3", "mean": -1.37, "tensor": [[-1.03, 0.59, 0.4], [0.64, -1.92, -0.08], [0.21, 0.11, -1.14]]}, {"site": "O4", "mean": -1.22, "tensor": [[-1.07, -0.07, 0], [-0.1, -1.37, -0.34], [0, -0.13, -1.22]]}, {"site": "O5", "mean": -1.56, "tensor": [[-0.87, 0, -0.13], [0.05, -2.52, -0.57], [-0.09, -0.23, -1.28]]}, {"site": "O6", "mean": -1.14, "tensor": [[-0.94, -0.09, 0.05], [-0.17, -1.3, -0.07], [0.07, 0.03, -1.16]]}, {"site": "O7", "mean": -1.49, "tensor": [[-1.0, 0.07, -0.57], [0.15, -1.73, 0.89], [-0.39, 0.46, -1.75]]}]}, "structure": {"cell": {"a": 6.256, "b": 7.873, "c": 8.888, "alpha": 104.29, "beta": 103.46, "gamma": 106.18}, "sites": [["Ba", "2i", 0.1492, 0.2654, 0.4223], ["H", "2i", 0.1867, 0.7239, 0.9758], ["H", "2i", 0.1842, 0.145, 0.8334], ["H", "2i", 0.2215, 0.3791, 0.0557], ["H", "2i", 0.2353, 0.0638, 0.9746], ["H", "2i", 0.2734, 0.8965, 0.4221], ["H", "2i", 0.3704, 0.0398, 0.6004], ["H", "2i", 0.3884, 0.0173, 0.2026], ["H", "2i", 0.4497, 0.7764, 0.7615], ["C", "2i", 0.1107, 0.5715, 0.9376], ["C", "2i", 0.1605, 0.4967, 0.081], ["C", "2i", 0.1678, 0.4879, 0.7864], ["C", "2i", 0.3185, 0.6394, 0.2459], ["O", "2i", 0.1648, 0.027, 0.856], ["O", "2i", 0.1736, 0.5782, 0.6853], ["O", "2i", 0.1979, 0.334, 0.7606], ["O", "2i", 0.2232, 0.9589, 0.51], ["O", "2i", 0.3718, 0.8117, 0.2611], ["O", "2i", 0.3857, 0.1403, 0.2016], ["O", "2i", 0.3797, 0.5809, 0.3624]], "relaxed_in": "r²SCAN+rVV10", "starting_structure": "a measured one from the Crystallography Open Database"}, "ground_state": {"method": "r²SCAN+rVV10", "program": "dft", "energy_above_hull_meV_per_atom": 88, "magnetic_order": "none"}, "run_times": {"this_property": ["HSE06 single point (40 atoms, 8 k-points): 17 s on 16 vCPUs (Intel Xeon).", "HSE06 DFPT permittivity and Born charges with their ground state (40 atoms, 8 k-points, further k-points of its own for the field's response): 2.1 min on 16 vCPUs (Intel Xeon).", "Together these used 38 vCPU-minutes."]}}